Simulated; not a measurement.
{"formula": "BeI2", "space_group": "Ibam", "property": "band gap under pressure", "method": {"name": "r²SCAN+rVV10, from cells of slightly less and more volume with the shape and atoms relaxed, at 0 K", "program": "dft", "known_error": "In our tests of r²SCAN on nine mostly stiff crystals without moments, the gap's dE/d ln V was on average 1.0 eV from the measured one and its dE/dP 7 meV per GPa, though a soft crystal's error per GPa can be many times that."}, "notes": ["Its molecules, chains or layers are only weakly bound to one another, so the modulus, and any slope per GPa, is rough.", "The slopes leave out spin–orbit coupling, which can change them.", "The remaining notes are on the crystal's structure and ground state.", "A real form can lie above another if it is made at high pressure or temperature. DFT can also misrank two forms, as r²SCAN puts rutile above anatase, and hcp Co above bcc.", "The gap of a halide in r²SCAN+rVV10 is typically 25 to 35% too narrow, by our tests.", "With spin–orbit coupling a gap in r²SCAN+rVV10 is usually too narrow, so it needn't be nearer the real one than the gap without."], "caution": "The crystal's structure or ground state is in some doubt; see the notes after the results.", "values": {"gap_slope_with_pressure_meV_per_GPa": null, "gap_slope_with_log_volume_eV": null, "least_direct_gap_slope_with_log_volume_eV": 4.09, "hydrostatic_bulk_modulus_GPa": 9.8}, "structure": {"cell": {"a": 5.985, "b": 11.329, "c": 6.01}, "sites": [["Be", "4a", 0, 0, 0.25], ["I", "8j", 0.224, 0.1186, 0]], "relaxed_in": "r²SCAN+rVV10", "starting_structure": "a measured one from the Crystallography Open Database"}, "ground_state": {"method": "r²SCAN+rVV10", "program": "dft", "energy_above_hull_meV_per_atom": 13, "band_gap_eV": 4.21, "band_gap_with_spin_orbit_eV": 3.87, "magnetic_order": "none"}, "notes_on_the_results": {"notes": ["With 2% less and more volume (steps of 0.02 in ln V), and the shape and atoms relaxed, the pressure changes by +0.21 and −0.18 GPa, which is a bulk modulus of 9.8 GPa. Each 1% of volume changes a by 0.51%, b by 0.31% and c by 0.18%.", "The r²SCAN+rVV10 gap changes by −44 meV when squeezed and by +33 meV when stretched. Those make no single slope, as the top of the valence bands moves to another k-point when squeezed. The squeezed side alone gives a dE/d ln V of 2.20 eV and the stretched side 1.63, and neither counts as a result.", "The least direct gap changes by −83 meV when squeezed and by +81 meV when stretched, so its dE/d ln V is 4.09 eV and its dE/dP is −418.3 meV per GPa.", "The remaining notes are on the crystal's structure and ground state.", "The crystal lies 13 meV per atom above another structure of this formula, a measured one (COD 1526855) in space group I4_1/acd."]}, "run_times": {"this_property": ["r²SCAN+rVV10 relaxation in a fixed cell, 6 runs (6 atoms, 200 k-points): from 5 s (1 step) to 10 s (3 steps) on 16 vCPUs (AMD EPYC), summing to 46 s.", "r²SCAN+rVV10 single point with band energies, 3 runs (6 atoms, 48 k-points): from 8 s (bands at 37 k-points) to 8 s (bands at 39 k-points) on 4 vCPUs (AMD EPYC), summing to 24 s.", "Together these used 14 vCPU-minutes."]}}